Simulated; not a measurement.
{"molecule": "YH(OMe)2", "what": "The cross section and rate for the ionisation of hydridodimethoxoyttrium by electrons, with its polarisability, in the gas", "formula": "C2H7O2Y", "ligands": {"OMe": "methoxo"}, "about": "Each species is calculated as one molecule in vacuum, in its lowest form found. Molecules are chosen to fill series, and some have never been made.", "series": ["The ions of MH(OMe)2, in the gas", "The ions of YHX2, in the gas", "The ions of YH₃₋ₙ(OMe)ₙ, in the gas"], "method": {"structure": "The lowest form found of the neutral, a singlet, from starts that the learned potential OrbMol-v2 proposed. It was relaxed in ωB97X-D3(BJ), in PySCF.", "cross_section": "The binary-encounter-Bethe (BEB) model of Kim and Rudd (Phys. Rev. A 50, 3954), a formula with no fitted constant, on the binding and kinetic energies of Hartree–Fock orbitals from PySCF 2.15.1. Those are in def2-TZVP. The level with the largest share (99%) of the orbital that ωB97X-D3(BJ)'s ion lacks is moved to ωB97M-V's vertical ionisation energy, as is any that lies above that, and the others keep Hartree–Fock's energies, which are often too deep. The rates depend strongly on those levels, so they're rougher than the peak. It's the total over all the ions that a collision gives, but leaves out excitation followed by autoionisation. Orbitals of like energies are listed together. Atoms beyond Ne have that basis uncontracted, and SBKJC core potentials, after Huo and Kim (Chem. Phys. Lett. 319, 576). Ionisation from those cores is left out.", "on_G₀W₀'s_levels": "The same sum, on ωB97X-D3(BJ)'s orbitals in that basis, with their binding energies from PySCF's G₀W₀ (density-fitted, by analytic continuation), and with no level moved. Each estimates a band of the photoelectron spectrum, without spin–orbit coupling, though beyond about 20 eV a real band often breaks up into satellites. Levels that DFT puts deeper than 40 eV only keep DFT's energies, and are marked so. A level's make-up is Löwdin's, in the free atoms' orbitals.", "dipole_and_polarisability": "ωB97M-V without its VV10 term, in PySCF, with all electrons in x2c-TZVPPall and diffuse functions. The polarisability is the electronic part alone, from the dipole in small static fields."}, "checks_against_measurements": ["On 1 measured peak cross section of a transition metal's compound, BEB on Hartree–Fock's levels is off by 0.30 Å² (2.0%), but that is too few to judge. BEB on G₀W₀'s levels is off by 9.7%.", "The rates, and the cross sections away from the peak, aren't checked.", "On 23 measured first photoelectron bands of transition metals' compounds (mostly closed shells), G₀W₀ is off by a mean of 0.25 eV (2.6%) and at most 0.7 eV, which passes the limit of 5% that was set beforehand. Their deeper levels aren't checked.", "On 16 measured polarisabilities (of hydrides, halides, three metallocenes and OsO4), ωB97M-V is off by a mean of 0.31 Å³ (3.6%), which passes the limit of 6% that was set beforehand, as do its trends. It had no case like this one, so this counts as unchecked."], "vertical_ionisation_energy_eV": {"ωB97M-V": 9.04, "PBE0-D3(BJ)": 8.59, "r²SCAN-D4": 8.26, "B2GP-PLYP-D3(BJ)": 8.76, "CCSD(T)": 8.89}, "Hartree–Fock_orbitals_[binding_eV,kinetic_eV,electrons]": [[9.6, 15.4, 2, "moved to the ionisation energy"], [11.5, 51.3, 4], [11.7, 48.7, 4], [15.6, 53.8, 2], [16.2, 46.9, 2], [16.4, 33.5, 6], [16.4, 38.2, 2], [24.1, 43.6, 4], [33.2, 57.0, 2], [34.0, 55.6, 2], [35.5, 36.6, 2], [36.3, 50.9, 2], [37.4, 48.9, 2], [60.6, 24.3, 2], [306.4, 436.0, 4], [558.2, 794.4, 4]], "BEB_cross_section_Å²": {"10 eV": 0.241, "12 eV": 0.859, "15 eV": 2.34, "20 eV": 5.07, "30 eV": 9.03, "50 eV": 12.4, "70 eV": 13.3, "100 eV": 13.2, "200 eV": 10.7, "500 eV": 6.42, "1000 eV": 3.93}, "its_peak": {"eV": 79, "Å²": 13.4}, "BEB_rate_coefficient_for_Maxwellian_electrons_m³_per_s": {"kT = 2 eV": {"value": 4.5e-16, "with_the_methods'_highest_and_lowest_ionisation_energies": [4.5e-16, 6.8e-16]}, "kT = 3 eV": {"value": 3.2e-15, "with_the_methods'_highest_and_lowest_ionisation_energies": [3.2e-15, 4.2e-15]}, "kT = 5 eV": {"value": 1.9e-14, "with_the_methods'_highest_and_lowest_ionisation_energies": [1.9e-14, 2.2e-14]}, "kT = 10 eV": {"value": 9.4e-14, "with_the_methods'_highest_and_lowest_ionisation_energies": [9.4e-14, 1e-13]}}, "on_G₀W₀'s_levels": {"G₀W₀_levels_[binding_eV,kinetic_eV,electrons,make-up]": [[8.9, 17.9, 2, "68% H 1s"], [10.3, 53.9, 4, "72% O 2p"], [10.5, 49.8, 4, "62% O 2p"], [14.4, 55.7, 2, "55% O 2p, 22% C 2p"], [15.1, 42.7, 4, "39% O 2p, 36% C 2p"], [15.2, 32.5, 6, "49% C 2p, 25% H 1s"], [21.6, 45.5, 4, "34% C 2s, 32% H 1s"], [29.3, 66.3, 4, "51% O 2s"], [32.6, 37.7, 4, "93% Y 4p"], [33.1, 40.7, 2, "76% Y 4p"], [53.6, 24.5, 2, "98% Y 4s", "DFT's"], [280.4, 435.6, 4, "99% C 1s", "DFT's"], [522.0, 793.8, 4, "100% O 1s", "DFT's"]], "BEB_cross_section_Å²": {"10 eV": 0.257, "12 eV": 1.31, "15 eV": 2.98, "20 eV": 6.29, "30 eV": 10.6, "50 eV": 14.4, "70 eV": 15.3, "100 eV": 14.9, "200 eV": 12.0, "500 eV": 7.15, "1000 eV": 4.36}, "its_peak": {"eV": 76, "Å²": 15.3}, "BEB_rate_coefficient_for_Maxwellian_electrons_m³_per_s": {"kT = 2 eV": 6e-16, "kT = 3 eV": 4.2e-15, "kT = 5 eV": 2.4e-14, "kT = 10 eV": 1.1e-13}, "agreement": "Its first level, at 8.93 eV, is 1% below ωB97M-V's vertical ionisation energy. Its peak is 14% above that on Hartree–Fock's levels, and its rate at kT = 3 eV is 30% above theirs."}, "in_ωB97M-V": {"dipole_moment_D": 2.58, "mean_polarisability_Å³": 11.8}, "atoms_in_ωB97X-D3(BJ)_Å": "Y 0.000 0.000 0.000; H -1.245 -1.455 -0.690; C 0.889 0.110 3.290; O 0.487 0.010 1.957; H 1.963 0.327 3.363; H 0.695 -0.825 3.829; H 0.349 0.914 3.804; C 1.222 2.398 -2.093; O 0.687 1.384 -1.297; H 1.977 2.976 -1.545; H 1.697 1.982 -2.989; H 0.437 3.092 -2.421", "run_times": ["ωB97X-D3(BJ) relaxations of a neutral species, with its vibrations, and its single points in four functionals and with spin–orbit coupling, and its ions at that structure, its Hartree–Fock orbitals and its dipole in small fields, in PySCF (12 atoms): 572 s on 8 vCPUs (Intel Xeon).", "ωB97X-D3(BJ) single points of a neutral and its cation, with the neutral's Hartree–Fock orbitals and G0W0 levels, in PySCF (12 atoms): 59 s on 4 vCPUs (AMD EPYC)."]}